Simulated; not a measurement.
{"series": "Crystals in P6_3/mmc with 2 C, 2 Pb and 4 X in the primitive cell: Hall coefficients", "what_changes": "the element X, and at times its site or the structure's type", "about": "These values are gathered from the members' own records, and the series may have further members that aren't given here. A pair of members is compared in the methods that have both. The methods disagree on it if two put it in opposite orders, each by more than any stated margin, and it's otherwise too close to tell if one is within that margin. Signs are counted likewise. A percentage is null where the mean size is within the margin. Agreement between methods doesn't show that they're right.", "quantities": [{"quantity": "the mean weak-field Hall coefficient at 295 K, for equal mean free paths, in 1e-10 m³/C", "methods_and_checks": ["Plane-wave PAW DFT, on perfect crystals at zero pressure, some of which may really be disordered, or stable only at another pressure or temperature. The main method is r²SCAN. Every method takes the main one's 0 K lattice. The transport is semiclassical, and the scattering isn't calculated: all states are assumed to have equal paths. The mean is a third of the Hall tensor's trace, and is negative for electrons. Our Hall coefficients missed their lab check, which was fixed beforehand for equal paths. In 15 nonmagnetic compounds at room temperature, two of them silicides and none an aluminide, the main method's differed from the measured ones by a median 59%, with one sign wrong, and 5 of 14 elements' signs were wrong too. For equal times the compounds' differed by 57%, with no sign wrong. With the phonons' own scattering they differed by 39%, with no sign wrong, in the 14 that gave a value. Most of the measurements are of films or were read off figures, and three doubtful ones were left out. Other studies of three of our worst misses, which we looked for only afterwards, differ from those used by up to tenfold and lie nearer to ours, so these figures may overstate our errors up to twofold."], "members": [{"member": "Ti2PbC (P6_3/mmc)", "note": "In r²SCAN its ρλ differs 3.7-fold between directions, so a polycrystal's Hall coefficient can lie far from this mean.", "r²SCAN": -2.5, "PBEsol": -2.64, "LAK": -2.32, "HSE06": -2.34, "r²SCAN with spin–orbit coupling": -3.92}, {"member": "Zr2PbC (P6_3/mmc)", "note": "In r²SCAN its ρλ differs 3.2-fold between directions, so a polycrystal's Hall coefficient can lie far from this mean.", "r²SCAN": -2.74, "PBEsol": -2.9, "LAK": -2.63, "HSE06": -2.77, "r²SCAN with spin–orbit coupling": -3.98}, {"member": "Hf2PbC (P6_3/mmc)", "note": "In r²SCAN its ρλ differs 3.8-fold between directions, so a polycrystal's Hall coefficient can lie far from this mean.", "r²SCAN": -1.61, "PBEsol": -1.76, "LAK": -1.2, "HSE06": -1.67, "r²SCAN with spin–orbit coupling": -3.48}], "agreement": {"margin": 0.05, "all methods": {"on_each_member's_sign": {"agree": 3, "disagree": 0}, "on_each_pair's_order": {"agree": 3, "disagree": 0}}, "PBEsol against r²SCAN": {"on_each_member's_sign": {"agree": 3, "disagree": 0}, "on_each_pair's_order": {"agree": 3, "disagree": 0}, "mean_difference": -0.15, "mean_absolute_difference_as_percent_of_the_mean_size": 6.6, "mean_absolute_difference_in_changes_between_members_as_percent_of_their_mean_size": 1.8}, "LAK against r²SCAN": {"on_each_member's_sign": {"agree": 3, "disagree": 0}, "on_each_pair's_order": {"agree": 3, "disagree": 0}, "mean_difference": 0.233, "mean_absolute_difference_as_percent_of_the_mean_size": 10.2, "mean_absolute_difference_in_changes_between_members_as_percent_of_their_mean_size": 26.5}, "HSE06 against r²SCAN": {"on_each_member's_sign": {"agree": 3, "disagree": 0}, "on_each_pair's_order": {"agree": 3, "disagree": 0}, "mean_difference": 0.0233, "mean_absolute_difference_as_percent_of_the_mean_size": 3.6, "mean_absolute_difference_in_changes_between_members_as_percent_of_their_mean_size": 19.5}, "r²SCAN with spin–orbit coupling against r²SCAN": {"on_each_member's_sign": {"agree": 3, "disagree": 0}, "on_each_pair's_order": {"agree": 3, "disagree": 0}, "mean_difference": -1.51, "mean_absolute_difference_as_percent_of_the_mean_size": 66.1, "mean_absolute_difference_in_changes_between_members_as_percent_of_their_mean_size": 55.8}}}, {"quantity": "the mean weak-field Hall coefficient at 295 K, for equal relaxation times, in 1e-10 m³/C", "methods_and_checks": ["Plane-wave PAW DFT, on perfect crystals at zero pressure, some of which may really be disordered, or stable only at another pressure or temperature. The main method is r²SCAN. Every method takes the main one's 0 K lattice. The transport is semiclassical, and the scattering isn't calculated: all states are assumed to have equal times. The mean is a third of the Hall tensor's trace, and is negative for electrons. Our Hall coefficients missed their lab check, which was fixed beforehand for equal paths. In 15 nonmagnetic compounds at room temperature, two of them silicides and none an aluminide, the main method's differed from the measured ones by a median 59%, with one sign wrong, and 5 of 14 elements' signs were wrong too. For equal times the compounds' differed by 57%, with no sign wrong. With the phonons' own scattering they differed by 39%, with no sign wrong, in the 14 that gave a value. Most of the measurements are of films or were read off figures, and three doubtful ones were left out. Other studies of three of our worst misses, which we looked for only afterwards, differ from those used by up to tenfold and lie nearer to ours, so these figures may overstate our errors up to twofold."], "members": [{"member": "Ti2PbC (P6_3/mmc)", "note": "In r²SCAN its ρλ differs 3.7-fold between directions, so a polycrystal's Hall coefficient can lie far from this mean.", "r²SCAN": -4.24, "PBEsol": -4.43, "LAK": -4.1, "HSE06": -3.77, "r²SCAN with spin–orbit coupling": -5.39}, {"member": "Zr2PbC (P6_3/mmc)", "note": "In r²SCAN its ρλ differs 3.2-fold between directions, so a polycrystal's Hall coefficient can lie far from this mean.", "r²SCAN": -4.52, "PBEsol": -4.68, "LAK": -4.45, "HSE06": -4.3, "r²SCAN with spin–orbit coupling": -5.88}, {"member": "Hf2PbC (P6_3/mmc)", "note": "In r²SCAN its ρλ differs 3.8-fold between directions, so a polycrystal's Hall coefficient can lie far from this mean.", "r²SCAN": -3.38, "PBEsol": -3.46, "LAK": -3.14, "HSE06": -3.25, "r²SCAN with spin–orbit coupling": -5.93}], "agreement": {"margin": 0.05, "all methods": {"on_each_member's_sign": {"agree": 3, "disagree": 0}, "on_each_pair's_order": {"agree": 1, "disagree": 1, "too_close_to_tell": 1}}, "PBEsol against r²SCAN": {"on_each_member's_sign": {"agree": 3, "disagree": 0}, "on_each_pair's_order": {"agree": 3, "disagree": 0}, "mean_difference": -0.143, "mean_absolute_difference_as_percent_of_the_mean_size": 3.5, "mean_absolute_difference_in_changes_between_members_as_percent_of_their_mean_size": 9.6}, "LAK against r²SCAN": {"on_each_member's_sign": {"agree": 3, "disagree": 0}, "on_each_pair's_order": {"agree": 3, "disagree": 0}, "mean_difference": 0.15, "mean_absolute_difference_as_percent_of_the_mean_size": 3.7, "mean_absolute_difference_in_changes_between_members_as_percent_of_their_mean_size": 14.9}, "HSE06 against r²SCAN": {"on_each_member's_sign": {"agree": 3, "disagree": 0}, "on_each_pair's_order": {"agree": 3, "disagree": 0}, "mean_difference": 0.273, "mean_absolute_difference_as_percent_of_the_mean_size": 6.8, "mean_absolute_difference_in_changes_between_members_as_percent_of_their_mean_size": 29.8}, "r²SCAN with spin–orbit coupling against r²SCAN": {"on_each_member's_sign": {"agree": 3, "disagree": 0}, "on_each_pair's_order": {"agree": 1, "disagree": 1, "too_close_to_tell": 1}, "mean_difference": -1.69, "mean_absolute_difference_as_percent_of_the_mean_size": 41.7, "mean_absolute_difference_in_changes_between_members_as_percent_of_their_mean_size": 122.8}}}, {"quantity": "the transverse magnetoresistance at 295 K, in 10 T and for a path of 10 nm, in %", "methods_and_checks": ["Plane-wave PAW DFT, on perfect crystals at zero pressure, some of which may really be disordered, or stable only at another pressure or temperature. The main method is r²SCAN. Every method takes the main one's 0 K lattice. The transport is semiclassical, and the scattering isn't calculated: all states are assumed to have equal paths. It's a mean over three axes at right angles, and has no lab check."], "members": [{"member": "Ti2PbC (P6_3/mmc)", "r²SCAN": 1.1, "PBEsol": 1.1, "LAK": 1.2, "HSE06": 1.1, "r²SCAN with spin–orbit coupling": 3.0}, {"member": "Zr2PbC (P6_3/mmc)", "r²SCAN": 1.3, "PBEsol": 1.3, "LAK": 1.4, "HSE06": 1.3, "r²SCAN with spin–orbit coupling": 3.0}, {"member": "Hf2PbC (P6_3/mmc)", "r²SCAN": 1.5, "PBEsol": 1.5, "LAK": 1.6, "HSE06": 1.5, "r²SCAN with spin–orbit coupling": 2.9}], "agreement": {"margin": 0.01, "all methods": {"on_each_member's_sign": {"agree": 3, "disagree": 0}, "on_each_pair's_order": {"agree": 0, "disagree": 2, "too_close_to_tell": 1}}, "PBEsol against r²SCAN": {"on_each_member's_sign": {"agree": 3, "disagree": 0}, "on_each_pair's_order": {"agree": 3, "disagree": 0}, "mean_difference": 0.0, "mean_absolute_difference_as_percent_of_the_mean_size": 0.0, "mean_absolute_difference_in_changes_between_members_as_percent_of_their_mean_size": 0.0}, "LAK against r²SCAN": {"on_each_member's_sign": {"agree": 3, "disagree": 0}, "on_each_pair's_order": {"agree": 3, "disagree": 0}, "mean_difference": 0.1, "mean_absolute_difference_as_percent_of_the_mean_size": 7.7, "mean_absolute_difference_in_changes_between_members_as_percent_of_their_mean_size": 0.0}, "HSE06 against r²SCAN": {"on_each_member's_sign": {"agree": 3, "disagree": 0}, "on_each_pair's_order": {"agree": 3, "disagree": 0}, "mean_difference": 0.0, "mean_absolute_difference_as_percent_of_the_mean_size": 0.0, "mean_absolute_difference_in_changes_between_members_as_percent_of_their_mean_size": 0.0}, "r²SCAN with spin–orbit coupling against r²SCAN": {"on_each_member's_sign": {"agree": 3, "disagree": 0}, "on_each_pair's_order": {"agree": 0, "disagree": 2, "too_close_to_tell": 1}, "mean_difference": 1.67, "mean_absolute_difference_as_percent_of_the_mean_size": 128.2, "mean_absolute_difference_in_changes_between_members_as_percent_of_their_mean_size": 125.0}}}]}